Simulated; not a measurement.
{"material": "CaTiO₃/LaAl₀.₇₅Lu₀.₂₅O₃ on SrTiO₃(001)", "family": "junctions of perovskite oxides", "design": {"substrate": "SrTiO3", "face": "001", "first": "CaTiO3", "second": "LaAl0.75Lu0.25O3"}, "junction": "CaTiO₃/LaAl₀.₇₅Lu₀.₂₅O₃ on SrTiO₃(001)", "structure": "perovskite", "substrate": "SrTiO₃", "face": "(001)", "method": {"program": "dft", "version": "0.2.0 for most permittivities and relaxations of superlattices for the spin–orbit shift of a valence edge with Lu 4f", "settings": "PAW at 520 eV. Each layer is relaxed in r²SCAN as a strained bulk crystal. Its band edges are those of a dielectric-dependent hybrid, which is PBE0 with its share of exact exchange set once to the inverse of the layer's electronic permittivity in r²SCAN. r²SCAN adds the shifts from a finer k-mesh and from spin–orbit coupling. The potentials at the atoms of an r²SCAN superlattice line up the two layers, whose middles are held while the interfaces relax, and the barriers are the mean of its two interfaces'. Its mesh is 2×2×2 wherever r²SCAN's shifts on that are within 0.02 eV of those on the hybrids' usual mesh."}, "check_against_measurements": {"summary": "The barrier for holes was compared with five measured junctions (Schafranek et al., 2011; Treske et al., 2015; Baniecki et al., 2017; Kim et al., 2019; Hoffmann et al., 2026), which are too few for a verdict. Two of the five are photoemission values that their authors think 0.3 and 0.4 eV too small, and two more junctions were left out since laboratories disagree. Its mean error was 0.58 eV in a value, more than the measured values' mean size of 0.34 eV, and 0.43 eV in a change between two junctions, which beats predicting no change (0.73 eV) only through one of the five. Two barriers calculated as 1.1 eV were measured as 0.16 and 0.30 eV, and one calculated as −0.54 eV as 0.15 eV. HSE06, which hadn't been chosen beforehand, did better on the same five, with 0.37 eV in a value and 0.16 eV in a change. The barrier for electrons did worse than predicting no change, with a mean error of 1.2 eV on six junctions, whose values were derived from valence offsets and gaps, or from tunnelling fits that their authors call underestimates (Kim et al., 2017 and 2019; Cho et al., 2021). Alloys and the gaps are unchecked.", "properties": {"barrier for holes": {"bar": "missed, with too few cases, an error in a change of 0.43 eV, against a bar of 0.35 and 0.73 for predicting no change, and an error in a value of 0.58 eV, against a bar of 0.17", "least_change_taken_as_resolved": "0.75 eV"}}, "failed": {"barrier for electrons": "an error in a change of 0.83 eV, against a bar of 0.13 and 0.27 for predicting no change"}}, "warnings": "An alloy is one small ordered cell, the interfaces are undoped, and the atoms don't vibrate. Whether a layer could be grown, or would relax its strain, separate or take another structure, is untested. Each bulk layer keeps a centre of inversion, so a ferroelectric is calculated unpolarised. The superlattice's free planes can polarise. In five junctions with a titanate, barring their moves in the plane changed the r²SCAN line-up by up to 0.05 eV. Relaxed in the DFT code's r²SCAN, eleven alloys' lattice constants lay from 0.1% below to 0.8% above the interpolated ones, so an alloy's strains can be out by that much. Two B cations in equal amounts are in rock-salt order, whose gap may be far from a random alloy's. The layers share an AO plane at one interface and a BO₂ plane at the other, and the barriers are the mean of the two. Those planes leave no charge even where the cations' valences differ, so any electron gas is left out.", "definitions": "The barrier for electrons is the second layer's conduction edge less the first's, and that for holes is the first's valence edge less the second's. Of the four methods, the last is the result. The substrate only sets the lattice in the plane. Strain is positive under tension, against a lattice that in an alloy is interpolated linearly between calculated ones.", "barriers_from_the_first_layer_into_the_second_eV": {"r²SCAN": {"electrons": 2.25, "holes": -0.471}, "HSE06": {"electrons": 2.152, "holes": -0.227}, "dielectric-dependent hybrid": {"electrons": 2.343, "holes": 0.06}, "that hybrid with spin–orbit coupling": {"electrons": 2.349, "holes": 0.043}}, "calculated_alignment": "between straddling and staggered, as one barrier is under 0.1 eV", "layers": [{"material": "CaTiO₃", "is_an_ordered_model_of_an_alloy": false, "strains_along_the_cell_vectors_in_the_plane_percent": [2.28, 2.28], "principal_strains_in_the_plane_percent": [2.28, 2.28], "strain_along_the_growth_percent": -1.46, "mean_bonds_A": {"Ti–O": 1.975}, "mean_B_O_B_angles_degrees": {"in the plane": 156.4, "across the plane": 153.1}, "electronic_permittivity_r2scan": 5.69, "share_of_exact_exchange": 0.176, "orbitals_of_the_edges_r2scan": {"valence": {"O 2p": 0.993}, "conduction": {"O 2p": 0.022, "Ti 3d": 0.977}}, "gap_eV": {"r²SCAN": 2.691, "HSE06": 3.796, "dielectric-dependent hybrid": 3.841, "that hybrid with spin–orbit coupling": 3.834}, "structure_before_relaxing_A": {"symbols": ["O", "O", "O", "O", "O", "O", "O", "O", "O", "O", "O", "O", "Ti", "Ti", "Ti", "Ti", "Ca", "Ca", "Ca", "Ca"], "cell": [[5.524, 0.0, 0.0], [0.0, 5.524, 0.0], [0.0, 0.0, 7.535498]], "positions": [[1.2429, 1.5191, -0.188392], [4.0049, 1.2429, 0.188392], [1.5191, 4.2811, -0.188392], [4.2811, 4.0049, 0.188392], [0.276194, 0.0, 1.883874], [2.485806, 2.762, 1.883874], [1.2429, 1.5191, 3.956141], [4.0049, 1.2429, 3.579357], [1.5191, 4.2811, 3.956141], [4.2811, 4.0049, 3.579357], [-0.276194, 0.0, 5.651623], [3.038194, 2.762, 5.651623], [0.0, 0.0, 0.0], [2.762, 2.762, 0.0], [0.0, 0.0, 3.767749], [2.762, 2.762, 3.767749], [2.762, 0.0, 1.883874], [0.0, 2.762, 1.883874], [2.762, 0.0, 5.651623], [0.0, 2.762, 5.651623]]}, "structure_after_relaxing_A": {"symbols": ["O", "O", "O", "O", "O", "O", "O", "O", "O", "O", "O", "O", "Ti", "Ti", "Ti", "Ti", "Ca", "Ca", "Ca", "Ca"], "cell": [[5.524, 0.0, 0.0], [0.0, 5.524, 0.0], [0.0, 0.0, 7.526673]], "positions": [[1.194969, 1.569515, 7.216688], [3.956969, 1.192485, 0.309985], [1.567031, 4.331515, 7.216688], [4.329031, 3.954485, 0.309985], [0.437428, 0.104485, 1.881668], [2.324572, 2.866485, 1.881668], [1.194969, 1.569515, 4.073322], [3.956969, 1.192485, 3.453351], [1.567031, 4.331515, 4.073322], [4.329031, 3.954485, 3.453351], [5.086572, -0.104485, 5.645005], [3.199428, 2.657515, 5.645005], [0.0, -0.0, 0.0], [2.762, 2.762, 0.0], [0.0, -0.0, 3.763337], [2.762, 2.762, 3.763337], [2.803752, -0.211277, 1.881668], [-0.041752, 2.550723, 1.881668], [2.720248, 0.211277, 5.645005], [0.041752, 2.973277, 5.645005]]}}, {"material": "LaAl₀.₇₅Lu₀.₂₅O₃", "is_an_ordered_model_of_an_alloy": true, "strains_along_the_cell_vectors_in_the_plane_percent": [0.42, 0.42], "principal_strains_in_the_plane_percent": [0.42, 0.42], "strain_along_the_growth_percent": 0.38, "mean_bonds_A": {"Al–O": 1.933, "Lu–O": 2.14}, "warning": "The check against measurements took every spin–orbit shift from r²SCAN, so it doesn't test this layer's valence edge's, which is the hybrid's own.", "spin_orbit_shift_of_the_valence_edge": {"method": "the dielectric-dependent hybrid, in the DFT code's", "k_mesh": [4, 4, 2], "eV": 0.023}, "mean_B_O_B_angles_degrees": {"in the plane": 159.6, "across the plane": 161.3}, "electronic_permittivity_r2scan": 4.42, "share_of_exact_exchange": 0.226, "orbitals_of_the_edges_r2scan": {"valence": {"O 2p": 0.766, "Lu 4f": 0.214, "La 5p": 0.006, "La 5d": 0.005, "La 4f": 0.005}, "conduction": {"O 2s": 0.035, "O 2p": 0.051, "Lu 5d": 0.006, "La 5d": 0.599, "La 4f": 0.308}}, "gap_eV": {"r²SCAN": 4.47, "HSE06": 5.721, "dielectric-dependent hybrid": 6.245, "that hybrid with spin–orbit coupling": 6.226}, "structure_before_relaxing_A": {"symbols": ["O", "O", "O", "O", "O", "O", "O", "O", "O", "O", "O", "O", "Al", "Al", "Al", "Lu", "La", "La", "La", "La"], "cell": [[5.524, 0.0, 0.0], [0.0, 5.524, 0.0], [0.0, 0.0, 7.75955]], "positions": [[1.2429, 1.5191, -0.194003], [4.0049, 1.2429, 0.194003], [1.5191, 4.2811, -0.194003], [4.2811, 4.0049, 0.194003], [0.276179, 0.0, 1.939888], [2.485821, 2.762, 1.939888], [1.2429, 1.5191, 4.073779], [4.0049, 1.2429, 3.685772], [1.5191, 4.2811, 4.073779], [4.2811, 4.0049, 3.685772], [-0.276179, 0.0, 5.819663], [3.038179, 2.762, 5.819663], [0.0, 0.0, 0.0], [2.762, 2.762, 0.0], [0.0, 0.0, 3.879775], [2.762, 2.762, 3.879775], [2.762, 0.0, 1.939888], [0.0, 2.762, 1.939888], [2.762, 0.0, 5.819663], [0.0, 2.762, 5.819663]]}, "structure_after_relaxing_A": {"symbols": ["O", "O", "O", "O", "O", "O", "O", "O", "O", "O", "O", "O", "Al", "Al", "Al", "Lu", "La", "La", "La", "La"], "cell": [[5.524, 0.0, 0.0], [0.0, 5.524, 0.0], [0.004314, 0.064222, 7.808381]], "positions": [[1.409347, 1.407086, 7.563075], [4.180706, 1.403331, 0.199672], [1.347608, 4.184891, 7.608709], [4.118967, 4.181136, 0.245307], [0.325865, 0.0808, 1.900602], [2.453099, 2.75412, 1.798227], [0.984076, 1.617475, 4.13198], [3.952889, 1.02208, 3.680726], [1.575425, 4.566142, 4.127655], [4.544238, 3.970747, 3.676401], [5.202449, -0.016578, 5.907779], [3.075215, 2.834102, 6.010154], [0.0, -0.0, 0.0], [2.762, 2.762, 0.0], [0.002157, 0.032111, 3.904191], [2.764157, 2.794111, 3.904191], [2.760512, -0.021062, 1.867228], [0.000556, 2.702203, 1.872218], [2.767802, 0.085284, 5.941153], [0.003757, 2.886019, 5.936163]]}}], "superlattice": {"thicknesses_A": {"CaTiO₃": 20.7, "LaAl₀.₇₅Lu₀.₂₅O₃": 25.4}, "atoms_held": [1, 3, 6, 8, 11, 14, 17, 20, 23, 26, 29, 31, 34, 36, 39, 42, 45, 48, 51, 53, 56, 59, 63, 66, 70, 73, 76, 79, 82, 85, 89, 92, 95, 98, 102, 105, 108, 111, 115, 118], "structure_before_relaxing_A": {"symbols": ["O", "O", "O", "O", "O", "O", "O", "O", "O", "O", "O", "O", "O", "O", "O", "O", "O", "O", "O", "O", "O", "O", "O", "O", "O", "O", "O", "O", "O", "O", "O", "O", "O", "Ti", "Ti", "Ti", "Ti", "Ti", "Ti", "Ti", "Ti", "Ti", "Ti", "Ti", "Ca", "Ca", "Ca", "Ca", "Ca", "Ca", "Ca", "Ca", "Ca", "Ca", "Ca", "O", "O", "O", "O", "O", "O", "O", "O", "O", "O", "O", "O", "O", "O", "O", "O", "O", "O", "O", "O", "O", "O", "O", "O", "O", "O", "O", "O", "O", "O", "O", "O", "O", "O", "O", "O", "O", "O", "O", "Al", "Al", "Al", "Al", "Al", "Al", "Al", "Al", "Al", "Al", "Lu", "Lu", "Lu", "La", "La", "La", "La", "La", "La", "La", "La", "La", "La", "La", "La", "La"], "cell": [[5.524, 0.0, 0.0], [0.0, 5.524, 0.0], [0.01402, 0.208722, 46.075589]], "positions": [[1.20899, 1.778236, 45.765604], [1.194969, 1.569515, 7.216688], [1.194969, 1.569515, 14.743361], [3.956969, 1.192485, 7.836658], [3.956969, 1.192485, 15.363331], [1.581051, 4.540236, 45.765604], [1.567031, 4.331515, 7.216688], [1.567031, 4.331515, 14.743361], [4.329031, 3.954485, 7.836658], [4.329031, 3.954485, 15.363331], [0.437428, 0.104485, 1.881668], [0.437428, 0.104485, 9.408341], [0.437428, 0.104485, 16.935014], [2.324572, 2.866485, 1.881668], [2.324572, 2.866485, 9.408341], [2.324572, 2.866485, 16.935014], [1.194969, 1.569515, 4.073322], [1.194969, 1.569515, 11.599995], [1.194969, 1.569515, 19.126668], [3.956969, 1.192485, 3.453351], [3.956969, 1.192485, 10.980024], [3.956969, 1.192485, 18.506697], [1.567031, 4.331515, 4.073322], [1.567031, 4.331515, 11.599995], [1.567031, 4.331515, 19.126668], [4.329031, 3.954485, 3.453351], [4.329031, 3.954485, 10.980024], [4.329031, 3.954485, 18.506697], [5.086572, 5.419515, 5.645005], [5.086572, 5.419515, 13.171678], [3.199428, 2.657515, 5.645005], [3.199428, 2.657515, 13.171678], [3.199428, 2.657515, 20.698351], [0.0, 0.0, -0.0], [5.524, 5.524, 7.526673], [5.524, 5.524, 15.053346], [2.762, 2.762, 7.526673], [2.762, 2.762, 15.053346], [5.524, 5.524, 3.763337], [5.524, 5.524, 11.29001], [5.524, 5.524, 18.816683], [2.762, 2.762, 3.763337], [2.762, 2.762, 11.29001], [2.762, 2.762, 18.816683], [2.803752, 5.312723, 1.881668], [2.803752, 5.312723, 9.408341], [2.803752, 5.312723, 16.935014], [5.482248, 2.550723, 1.881668], [5.482248, 2.550723, 9.408341], [5.482248, 2.550723, 16.935014], [2.720248, 0.211277, 5.645005], [2.720248, 0.211277, 13.171678], [0.041752, 2.973277, 5.645005], [0.041752, 2.973277, 13.171678], [0.041752, 2.973277, 20.698351], [1.406112, 1.35892, 22.40514], [1.410426, 1.423142, 30.213521], [1.41474, 1.487364, 38.021902], [4.181785, 1.419386, 22.850118], [4.186099, 1.483608, 30.658499], [4.190413, 1.54783, 38.46688], [4.180706, 1.403331, 0.199672], [1.344373, 4.136725, 22.450774], [1.348687, 4.200947, 30.259155], [1.353001, 4.265168, 38.067536], [4.120046, 4.197192, 22.895753], [4.12436, 4.261414, 30.704134], [4.128674, 4.325636, 38.512515], [4.118967, 4.181136, 0.245307], [0.326944, 5.620856, 24.551048], [0.331258, 0.161078, 32.359429], [0.335572, 0.2253, 40.16781], [2.454178, 2.770175, 24.448673], [2.458492, 2.834397, 32.257054], [2.462806, 2.89862, 40.065435], [0.985155, 1.63353, 26.782426], [0.989469, 1.697753, 34.590807], [0.993783, 1.761974, 42.399188], [3.953968, 1.038135, 26.331172], [3.958282, 1.102358, 34.139553], [3.962596, 1.166579, 41.947934], [1.576504, 4.582198, 26.778101], [1.580818, 4.64642, 34.586482], [1.585132, 4.710642, 42.394863], [4.545317, 3.986802, 26.326847], [4.549631, 4.051024, 34.135228], [4.553945, 4.115246, 41.943609], [5.199214, 5.459256, 20.749844], [5.203528, 5.523478, 28.558225], [5.207842, 5.5877, 36.366606], [5.212156, 5.651922, 44.174987], [3.076294, 2.850157, 28.6606], [3.080608, 2.91438, 36.468981], [3.084922, 2.978602, 44.277362], [5.525079, 5.540056, 22.650446], [5.529393, 5.604278, 30.458827], [5.533707, 5.6685, 38.267208], [2.763079, 2.778056, 22.650446], [2.767393, 2.842278, 30.458827], [2.771707, 2.9065, 38.267208], [2.762, 2.762, -0.0], [5.527236, 5.572166, 26.554637], [5.53155, 5.636388, 34.363018], [5.535864, 5.70061, 42.171399], [2.765236, 2.810166, 26.554637], [2.76955, 2.874388, 34.363018], [2.773864, 2.93861, 42.171399], [2.761591, 5.518994, 24.517674], [2.765905, 5.583216, 32.326055], [2.770219, 5.647438, 40.134436], [5.525635, 2.718258, 24.522664], [5.529949, 2.78248, 32.331045], [5.534263, 2.846702, 40.139426], [2.764567, 5.561118, 20.783218], [2.768881, 5.62534, 28.591599], [2.773195, 0.165562, 36.39998], [2.777509, 0.229784, 44.208361], [5.528836, 2.902074, 28.586609], [5.53315, 2.966296, 36.39499], [0.013464, 3.030518, 44.203371]]}, "structure_after_relaxing_A": {"symbols": ["O", "O", "O", "O", "O", "O", "O", "O", "O", "O", "O", "O", "O", "O", "O", "O", "O", "O", "O", "O", "O", "O", "O", "O", "O", "O", "O", "O", "O", "O", "O", "O", "O", "Ti", "Ti", "Ti", "Ti", "Ti", "Ti", "Ti", "Ti", "Ti", "Ti", "Ti", "Ca", "Ca", "Ca", "Ca", "Ca", "Ca", "Ca", "Ca", "Ca", "Ca", "Ca", "O", "O", "O", "O", "O", "O", "O", "O", "O", "O", "O", "O", "O", "O", "O", "O", "O", "O", "O", "O", "O", "O", "O", "O", "O", "O", "O", "O", "O", "O", "O", "O", "O", "O", "O", "O", "O", "O", "O", "Al", "Al", "Al", "Al", "Al", "Al", "Al", "Al", "Al", "Al", "Lu", "Lu", "Lu", "La", "La", "La", "La", "La", "La", "La", "La", "La", "La", "La", "La", "La"], "cell": [[5.524, 0.0, 0.0], [0.0, 5.524, 0.0], [0.01402, 0.208722, 46.075589]], "positions": [[1.295832, 1.692926, 45.788803], [1.194969, 1.569515, 7.216688], [1.159275, 1.552792, 14.745589], [3.956969, 1.192485, 7.836658], [3.944657, 1.141362, 15.362912], [1.497857, 4.432082, 45.806191], [1.567031, 4.331515, 7.216688], [1.600864, 4.316861, 14.76672], [4.329031, 3.954485, 7.836658], [4.335949, 3.902417, 15.374612], [0.437297, 0.103939, 1.891338], [0.437428, 0.104485, 9.408341], [0.410638, 0.136676, 16.955899], [2.359481, 2.838455, 1.876087], [2.324572, 2.866485, 9.408341], [2.346261, 2.840874, 16.954344], [1.189715, 1.605858, 4.073392], [1.194969, 1.569515, 11.599995], [1.183836, 1.629102, 19.15177], [3.962216, 1.144834, 3.456131], [3.956969, 1.192485, 10.980024], [3.905076, 1.182628, 18.605088], [1.622501, 4.347338, 4.060738], [1.567031, 4.331515, 11.599995], [1.600511, 4.392163, 19.049072], [4.387753, 3.938615, 3.461283], [4.329031, 3.954485, 10.980024], [4.35657, 3.978799, 18.558353], [5.093499, 5.415748, 5.649262], [5.086572, 5.419515, 13.171678], [3.199989, 2.643573, 5.646448], [3.199428, 2.657515, 13.171678], [3.106615, 2.804535, 20.744605], [-0.059148, -0.025014, 0.066289], [5.524, 5.524, 7.526673], [5.505111, 5.618871, 15.055223], [2.762, 2.762, 7.526673], [2.787389, 2.848324, 15.056018], [5.399134, 5.49818, 3.756109], [5.524, 5.524, 11.29001], [5.521898, 5.408881, 18.845262], [2.63381, 2.77876, 3.757952], [2.762, 2.762, 11.29001], [2.714783, 2.658318, 18.852846], [2.751624, 5.312196, 1.895521], [2.803752, 5.312723, 9.408341], [2.775699, 5.305796, 16.955399], [5.463144, 2.548791, 1.893563], [5.482248, 2.550723, 9.408341], [5.496373, 2.545263, 16.977257], [2.695454, 0.23138, 5.655669], [2.720248, 0.211277, 13.171678], [0.002861, 2.965707, 5.658913], [0.041752, 2.973277, 13.171678], [-0.012076, 2.751919, 20.898099], [1.431309, 1.342632, 22.392679], [1.410426, 1.423142, 30.213521], [1.409809, 1.494385, 38.021797], [4.185564, 1.425062, 22.7992], [4.186099, 1.483608, 30.658499], [4.184107, 1.539994, 38.474115], [4.016909, 1.24946, 0.280708], [1.33568, 4.114899, 22.428409], [1.348687, 4.200947, 30.259155], [1.361027, 4.272453, 38.062275], [4.100312, 4.215067, 22.848922], [4.12436, 4.261414, 30.704134], [4.139192, 4.318482, 38.515842], [4.246387, 4.011855, 0.28818], [0.314872, 5.616345, 24.529004], [0.331258, 0.161078, 32.359429], [0.353812, 0.225359, 40.166617], [2.472254, 2.764101, 24.419396], [2.458492, 2.834397, 32.257054], [2.451895, 2.908983, 40.072086], [0.98391, 1.634678, 26.761308], [0.989469, 1.697753, 34.590807], [1.017364, 1.739322, 42.423266], [3.947793, 1.028829, 26.329978], [3.958282, 1.102358, 34.139553], [3.985298, 1.199415, 41.902511], [1.581317, 4.585985, 26.760471], [1.580818, 4.64642, 34.586482], [1.54947, 4.688312, 42.431086], [4.554199, 3.980136, 26.305198], [4.549631, 4.051024, 34.135228], [4.528861, 4.141928, 41.90727], [5.233229, 5.482299, 20.746435], [5.206436, 5.520821, 28.551962], [5.207842, 5.5877, 36.366606], [5.166336, 5.649562, 44.15617], [3.074446, 2.852682, 28.651172], [3.080608, 2.91438, 36.468981], [3.128735, 2.916143, 44.307508], [5.54023, 5.526737, 22.643904], [5.529393, 5.604278, 30.458827], [5.539879, 5.667624, 38.263635], [2.755888, 2.775558, 22.593071], [2.767393, 2.842278, 30.458827], [2.768028, 2.907979, 38.269943], [2.743116, 2.737141, 0.072557], [5.526896, 5.571757, 26.541184], [5.53155, 5.636388, 34.363018], [5.530646, 5.7069, 42.133828], [2.768163, 2.81024, 26.532744], [2.76955, 2.874388, 34.363018], [2.778062, 2.951139, 42.186757], [2.765588, 5.527737, 24.507634], [2.765905, 5.583216, 32.326055], [2.782353, 5.647903, 40.129599], [5.531982, 2.731305, 24.471901], [5.529949, 2.78248, 32.331045], [5.531252, 2.845391, 40.137099], [2.77016, 5.528201, 20.845763], [2.768089, 5.624354, 28.582555], [2.773195, 0.165562, 36.39998], [2.723926, 0.299619, 44.214113], [5.530935, 2.900609, 28.572131], [5.53315, 2.966296, 36.39499], [0.023355, 3.074029, 44.200676]]}}, "run_times": ["r²SCAN relaxation of a strained layer in the DFT code, 4 runs (20 atoms): 21 to 61 s each on 16 vCPUs (AMD EPYC).", "r²SCAN bands and permittivity of a strained layer in the DFT code, 2 runs (20 atoms): 64 to 74 s each on 16 vCPUs (AMD EPYC).", "r²SCAN, HSE06, dielectric-dependent hybrid and spin–orbit levels of a strained layer in the DFT code, 2 runs (20 atoms): 117 to 175 s each on 16 vCPUs (AMD EPYC, Intel Xeon).", "r²SCAN relaxation of the superlattice (120 atoms): 414 s on 16 vCPUs (Intel Xeon).", "r²SCAN levels of a strained layer in the DFT code, without and with spin–orbit coupling (20 atoms): 7 s on 32 vCPUs (AMD EPYC).", "dielectric-dependent hybrid levels of a strained layer in the DFT code, without and with spin–orbit coupling (20 atoms): 110 s on 32 vCPUs (AMD EPYC)."]}